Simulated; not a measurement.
{"formula": "BaTiO3", "space_group": "P6_3/mmc", "property": "point defect", "of": {"defect": "interstitial Ti"}, "method": {"name": "HSE06 supercell at one k-point, with the atoms held where r²SCAN left them after a search in PBEsol, and corrected for its size", "program": "VASP 6.6.1, with our DFT code for the band gap and the permittivities, and pydefect 0.10.1 for the correction"}, "notes": ["Charges from +4 to +2 were calculated, in a supercell of 90 atoms whose images lie 9.9 Å apart. There, at one mean-value k-point, away from Γ, VASP relaxed ten defect structures with PBEsol, and then, with r²SCAN, the best at each charge that the defect held. A relaxation stops, often at its first step in the second functional, once it is predicted to gain under 4 meV more in the first or 8 meV in the second, and that gain is counted. One that runs out of steps may have up to 50 meV left. The size correction (after Kumagai and Oba) uses a static permittivity taken as 121 to over 200 by axis. In our DFT code's perturbation theory with r²SCAN a polar vibration is imaginary, at 123i cm⁻¹, so the crystal has no static permittivity of its own, and that vibration is taken as real and very soft.", "Where Ti has a partly filled d or f shell, its levels are less sure, since its structures and spins come from semilocal functionals, and a hybrid too can misplace such a shell.", "Each charge's spin was chosen at a k-point that splits degenerate levels, and in PBEsol unless another came close there, so a higher one may be the true one. Only its likeliest places were calculated, so a lower one may have been missed. Only the nearest neighbours are listed, so longer bonds may be left out.", "In such a compound of Ti, HSE06's gap may be too wide as well as too narrow, and the levels' depths err with it.", "The remaining notes are on the crystal's structure and ground state.", "The crystal lies 8 meV per atom above another structure of this formula, a measured one (COD 9016624) in space group R3m.", "A real form can lie above another if it is made at high pressure or temperature. DFT can also misrank two forms, as r²SCAN puts rutile above anatase, and hcp Co above bcc.", "The gap in r²SCAN is typically 20 to 30% too narrow, by our tests."], "caution": "Some of these results are doubtful; see the notes after them.", "values": {"host_band_gap_eV": 3.32, "stable_charges": null, "transition_levels": [{"charges": "+4/+3", "above_valence_band_eV": 2.25, "below_conduction_band_eV": 1.06}, {"charges": "+3/+2", "above_valence_band_eV": null, "below_conduction_band_eV": null}, {"charges": "+2/+1", "above_valence_band_eV": null, "below_conduction_band_eV": null}, {"charges": "+1/0", "above_valence_band_eV": null, "below_conduction_band_eV": null}]}, "structure": {"cell": {"a": 5.727, "c": 13.954}, "sites": [["Ba", "2b", 0, 0, 0.25], ["Ba", "4f", "1/3", "2/3", 0.097], ["Ti", "2a", 0, 0, 0], ["Ti", "4f", "1/3", "2/3", 0.6537], ["O", "6h", 0.5179, 0.0358, 0.25], ["O", "12k", 0.1652, 0.3304, 0.5806]], "relaxed_in": "r²SCAN", "starting_structure": "a measured one from the Crystallography Open Database"}, "ground_state": {"method": "r²SCAN", "program": "our DFT code", "energy_above_hull_meV_per_atom": 8, "magnetic_order": "none"}, "notes_on_the_results": {"notes": ["The perfect crystal gains by a distortion that a defect or a carrier set off in another calculation, so it is probably unstable at 0 K, and these numbers are for the undistorted form.", "VASP then ran HSE06 on three of the defect's structures and on the perfect cell, with the atoms held. Those are the states that were stable in r²SCAN or might become so, with any other spin that lay lowest in PBEsol but that neither of the two could hold, and the hybrid hasn't tested any other charge. The valence-band top is the perfect cell's highest level, moved by r²SCAN's step from its k-point to the true top, and the gap of 3.3 eV is HSE06's by our DFT code.", "As the Fermi level rises through the gap, the defect's charge seems to go from +4 to +3, then +2, then +1, then 0. (+4/+3) lies 2.25 eV above the valence-band top and 1.06 eV below the conduction-band bottom. (+3/+2) isn't settled: at a charge of +2, a further electron may well be held like the one before it, but this method can't show by how much. (+2/+1) isn't settled: at a charge of +2, a further electron may well be held like the one before it, but this method can't show by how much. (+1/0) isn't settled: at a charge of +1, a further electron may well be held like the one before it, but this method can't show by how much. It isn't known whether the defect can turn negative.", "Counting from the valence-band top, the study from r²SCAN's energies, in the same gap, has (+4/+3) at 2.46 eV; (+3/+2) not settled; (+2/+1) not settled; (+1/0) not settled. That study's energy at a charge of +3 isn't plain r²SCAN's, whose self-interaction tends to spread a carrier. The trapped electron's energy is taken from its orbital, as calculated in the same structure without that carrier. Not all of that study's levels are settled.", "At a charge of +4, it has 3 O at 1.73 Å, and one Ba atom has moved 0.8 Å away from it. At a charge of +3, with one unpaired electron and 72% of the atoms' spin on one Ti, it has 3 O at 1.77 Å, and one Ba atom has moved 0.7 Å away from it.", "With self-interaction taken out, the study in r²SCAN traps an electron 0.86 eV from the conduction-band bottom, at a charge of +3. Methods can differ by half an eV or more on such a carrier, even on one structure."], "on_the_method": {"known_error": "This sort of defect wasn't checked systematically, but donors' levels deeper than 0.1 eV were 0.3 eV from measured ones on average, and anion vacancies' 0.5 eV."}}, "run_times": {"this_property": ["Our DFT code, r²SCAN single point (30 atoms, 32 k-points): 21 s on 4 vCPUs (Intel Xeon Platinum 8488C).", "Our DFT code, HSE06 single point (30 atoms, 32 k-points): 66 s on 16 vCPUs (AMD EPYC).", "Our DFT code, r²SCAN single point with band energies (30 atoms, 75 k-points, bands at 4 k-points): 23 s on 4 vCPUs (Intel Xeon 6975P-C).", "Our DFT code, r²SCAN DFPT Γ-point phonons, permittivity and Born charges with their ground state (30 atoms, 50 k-points, further k-points of its own for the field's response): 1.8 min on 16 vCPUs (AMD EPYC).", "pydefect, finite-size charge corrections, 20 runs: 2 to 9 s each on 4 vCPUs, summing to 65 s.", "Its runs, timed or not, include those on the perfect crystal, and the semilocal search for the defect's structures."]}}